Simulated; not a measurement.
{"formula": "Ti2IrPdGa2", "space_group": "P-6m2", "property": "Mössbauer parameters", "of": {"nucleus": "193Ir"}, "method": {"name": "r²SCAN", "program": "dft", "known_error": "These runs use the DFT code's usual PAW data, as the ground state did."}, "notes": ["The hyperfine field rests on the calculated magnetic order, leaves out its orbital and dipolar parts, which can be as large, and isn't given as a value. It has hardly been tested at this nucleus, and may be several times off.", "Spin–orbit coupling is left out, which can move the gradients at and beside Ir. In our tests it moved some heavy elements' by next to nothing, and Bi's in Bi₂Se₃ by over half.", "The gradients are those of the magnetic state, whose order, uneven filling of the orbitals or slight distortion can give a site a gradient or an asymmetry that the structure's symmetry forbids.", "A range runs over a site's atoms, which the magnetic state makes differ."], "caution": "The crystal's structure or ground state is in some doubt; see the notes after the results.", "values": {"sites": {"Ir": {"isomer_shift_mm_per_s": 0.64, "quadrupole_splitting_mm_per_s": {"from": 4.53, "to": 4.75}, "Vzz_1e21_V_per_m2": {"from": 29.4, "to": 30.8}, "asymmetry": 0.0, "Vzz_axis": "along c (towards a neighbouring Ga)", "contact_hyperfine_field_T": null}}}, "structure": {"cell": {"a": 4.378, "c": 5.411}, "sites": [["Ti", "2g", 0, 0, 0.2374], ["Ir", "1c", "1/3", "2/3", 0], ["Pd", "1f", "2/3", "1/3", 0.5], ["Ga", "1d", "1/3", "2/3", 0.5], ["Ga", "1e", "2/3", "1/3", 0]], "relaxed_in": "r²SCAN", "starting_structure": "a calculated one from the Open Quantum Materials Database"}, "ground_state": {"method": "r²SCAN", "program": "dft", "energy_above_hull_meV_per_atom": 48, "magnetic_order": "antiferromagnetic"}, "notes_on_the_results": {"notes": ["The parameters are for atoms at rest. Velocities are for the γ ray of 73 keV. The splitting has the sign of eQVzz, for the ground level's tabulated quadrupole moment Q of +751 mb (Stone, IAEA, INDC(NDS)-0833, 2021).", "At Ir the calculation gives a contact hyperfine field of size 4.1 to 14.4 T.", "By Löwdin's projections in the DFT code, Ir's d orbitals hold 8.05 electrons, and dxy + dx²−y² − (dxz + dyz)/2 − dz² is −0.02, with z along the axis of Vzz. These counts move charge from anions to cations, so they compare only between sites with like neighbours, and to about 0.03 electron. A positive imbalance makes Vzz more positive, but uneven p orbitals, which aren't counted, often outweigh it.", "The isomer shift is against Ir metal, from the density at the nucleus by a straight line that is fitted to the measured shifts of 7 sites. So few sites make the known error itself unsure, and five of them are complex ions, which we calculated in salts of our own choice.", "The remaining notes are on the crystal's structure and ground state.", "Only some starts reach its moments, and DFT often gives such a metal moments that the real one lacks, so this one's may not be real."]}, "run_times": {"this_property": ["r²SCAN single point with electric field gradients (24 atoms, 528 k-points, spin-polarised): 4.3 min on 16 vCPUs (Intel Xeon).", "r²SCAN single point with electric field gradients on a coarser k-mesh as a check (24 atoms, 288 k-points, spin-polarised): 3.5 min on 16 vCPUs (Intel Xeon).", "r²SCAN single point (24 atoms, 360 k-points, spin-polarised): 2.9 min on 16 vCPUs (AMD EPYC).", "Together these used 2.9 vCPU-hours."]}}